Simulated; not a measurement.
{"formula": "BaZn2In2", "space_group": "I4/mmm", "property": "optical response and colour of a metal", "method": {"name": "r²SCAN", "program": "dft", "known_error": "In our tests on 21 metals, its reflectance near 633 nm missed the measured one by 4 percentage points in the median, but by 19 to 28 in copper, TiN and AuAl₂, and in an earlier test by 38 in VN."}, "notes": ["The spectrum is that of independent particles, without local fields or spin–orbit coupling. The free electrons' damping isn't calculated, but taken as 0.1 eV. The transitions between bands are smeared by 0.1 eV, and their lifetimes, which would smooth peaks and dips, are left out.", "A reflectance is a flat surface's at normal incidence, and the colour is that of its mirror reflection in daylight. They and ε are means over polarisations. The film is free-standing and has that mean ε, and the sunlight is AM1.5G. The sphere is far smaller than the wavelength, and a value for a range is a mean over photon energy. The dip is the lowest clear local minimum from 390 to 750 nm, and its place is only rough.", "The lowest plasmon is taken as the first energy at which ε₁ rises through zero with an ε₂ under 2, or under 5 if that zero is sharp. The strongest peak of energy loss can lie far higher. Over 8 eV ε₁ often grazes zero, so the plasmon can be many eV wide, and another zero could have counted. Its energy hasn't been tested against measurement.", "The remaining notes are on the crystal's structure and ground state.", "Another structure of this formula, one from OQMD in space group I4/mmm too but with its atoms arranged differently, lies 32 meV per atom below the crystal."], "values": {"unscreened_plasma_energy_of_free_electrons_eV": 5.32, "least_unscreened_plasma_energy_over_polarisations_eV": 5.11, "polarisation_of_plasmon_and_onset": "none, as they are those of the mean ε", "lowest_plasmon_eV": 10.6, "interband_onset_eV": null, "reflectance_percent": {"450 nm": 57, "550 nm": 57, "633 nm": 56, "650 nm": 55}, "permittivity_at_633_nm": {"ε1": -1.8, "ε2": 22}, "dip_in_reflectance": {"wavelength_nm": 720, "reflectance_percent": 50}, "interband_ε2": {"0.5 eV": 31, "0.75 eV": 22, "1 eV": 19, "1.25 eV": 19, "1.5 eV": 18, "2 eV": 21, "3 eV": 13, "5 eV": 4.6}, "plasmonic_quality_−ε1/ε2_at_633_nm": 0.08, "colour_CIELAB": {"L*": 80, "a*": 2, "b*": 0, "C*": 2}, "sunlight_absorbed_by_an_opaque_piece_percent": 39, "daylight_through_a_10_nm_film_percent": 24, "width_of_hyperbolic_range_eV": 0.0, "absorption_of_a_small_sphere_in_water_um2_per_um3": {"400 to 700 nm": 16, "700 to 1350 nm": 7.1}, "mean_interband_ε2_from_800_to_2500_nm": 21}, "structure": {"cell": {"a": 4.743, "c": 11.498}, "sites": [["Ba", "2a", 0, 0, 0], ["Zn", "4d", 0, 0.5, 0.25], ["In", "4e", 0, 0, 0.3718]], "relaxed_in": "r²SCAN", "starting_structure": "a calculated one from the Open Quantum Materials Database"}, "ground_state": {"method": "r²SCAN", "program": "dft", "energy_above_hull_meV_per_atom": 68, "magnetic_order": "none"}, "notes_on_the_results": {"notes": ["The free electrons' plasma energy is 5.32 eV (5.4 across c and 5.1 along c). The mean ε₁ first rises through zero at 1.66 eV, but with an ε₂ of 17 that is too damped to count as a plasmon. The lowest zero that is sharp, or has little loss, is the plasmon at 10.60 eV.", "Up to 8 eV, the mean ε₂ of the transitions between bands has a local peak of 22 at 1.9 eV. It is already over 1 at 0.3 eV, the lowest energy that is looked at, so no onset is given. A clear window, in which it stays under 1 just above the plasmon, is looked for only where the plasmon lies under 5 eV.", "At 633 nm, by axis, ε is −3.9 + 25i across c and 2.3 + 16i along c. Depending on the polarisation, it reflects 60% across c and 47% along c, a contrast of 13 points.", "Between 0.5 and 5 eV, a small sphere of it in water absorbs with its most prominent peak at 1.61 eV, where its cross-section for each volume is 11 μm² per μm³ and ε is −2.3 + 11i for the polarisation that absorbs most. By 5 eV that cross-section has risen further, to 116. The sphere's plasmon needs ε₁ near −3.5 and a small ε₂.", "From 1.86 eV to 2.19 eV, ε₁ is negative for one polarisation and positive for another, and that is the widest of several such stretches. But to count as hyperbolic it has to be larger in size than ε₂ in both, and no such range is 0.05 eV wide. Within that stretch it comes nearest at 1.96 eV, where ε is −4.0 + 25i across c and 2.3 + 16i along c."]}, "run_times": {"this_property": ["r²SCAN single point with independent-particle optics (5 atoms, 512 k-points, 73 bands, k·p interpolation between the k-points): 62 s on 4 vCPUs (Intel Xeon)."]}}